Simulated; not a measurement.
{"formula": "HfTi2Nb", "space_group": "P4/mmm", "property": "optical response and colour of a metal", "method": {"name": "r²SCAN", "program": "dft", "known_error": "In our tests on 21 metals, its reflectance near 633 nm missed the measured one by 4 percentage points in the median, but by 19 to 28 in copper, TiN and AuAl₂, and in an earlier test by 38 in VN."}, "notes": ["The spectrum is that of independent particles, without local fields or spin–orbit coupling. The free electrons' damping isn't calculated, but taken as 0.1 eV. The transitions between bands are smeared by 0.1 eV, and their lifetimes, which would smooth peaks and dips, are left out.", "A reflectance is a flat surface's at normal incidence, and the colour is that of its mirror reflection in daylight. They and ε are means over polarisations. The film is free-standing and has that mean ε, and the sunlight is AM1.5G. The sphere is far smaller than the wavelength, and a value for a range is a mean over photon energy. The dip is the lowest clear local minimum from 390 to 750 nm, and its place is only rough.", "These are the figures of the magnetic order that is given, and can change much with that order. The plasma energy and colour can be far off if the moments are false.", "The lowest plasmon is taken as the first energy at which ε₁ rises through zero with an ε₂ under 2, or under 5 if that zero is sharp. The strongest peak of energy loss can lie far higher. Over 8 eV ε₁ often grazes zero, so the plasmon can be many eV wide, and another zero could have counted. Its energy hasn't been tested against measurement.", "The remaining notes are on the crystal's structure and ground state.", "r²SCAN can give a metal moments that are too large, or that the real one lacks, and can choose the wrong order."], "structure": {"cell": {"a": 3.367, "c": 6.71}, "sites": [["Hf", "1a", 0, 0, 0], ["Ti", "2h", 0.5, 0.5, 0.2758], ["Nb", "1b", 0, 0, 0.5]], "relaxed_in": "r²SCAN", "starting_structure": "a calculated one from the Alexandria database"}, "values": {"unscreened_plasma_energy_of_free_electrons_eV": 3.71, "least_unscreened_plasma_energy_over_polarisations_eV": 3.33, "polarisation_of_plasmon_and_onset": "across c", "lowest_plasmon_eV": 13.38, "interband_onset_eV": null, "reflectance_percent": {"450 nm": 48, "550 nm": 47, "633 nm": 53, "650 nm": 55}, "permittivity_at_633_nm": {"ε1": -2.9, "ε2": 15}, "dip_in_reflectance": {"wavelength_nm": 520, "reflectance_percent": 47}, "interband_ε2": {"0.5 eV": 59, "0.75 eV": 56, "1 eV": 51, "1.25 eV": 40, "1.5 eV": 25, "2 eV": 15, "3 eV": 15, "5 eV": 11}, "plasmonic_quality_−ε1/ε2_at_633_nm": 0.19, "colour_CIELAB": {"L*": 75, "a*": 4, "b*": 0, "C*": 4}, "sunlight_absorbed_by_an_opaque_piece_percent": 41, "daylight_through_a_10_nm_film_percent": 29, "width_of_hyperbolic_range_eV": 0.0, "absorption_of_a_small_sphere_in_water_um2_per_um3": {"400 to 700 nm": 15, "700 to 1350 nm": 4.6}, "mean_interband_ε2_from_800_to_2500_nm": 46}, "ground_state": {"method": "r²SCAN", "program": "dft", "energy_above_hull_meV_per_atom": 49, "magnetic_order": "antiferromagnetic"}, "notes_on_the_results": {"notes": ["The free electrons' plasma energy is 3.71 eV (3.9 across c and 3.3 along c). The plasmon is given for light polarised across c, where the crystal conducts best. That polarisation's ε₁ first rises through zero at 2.06 eV, but with an ε₂ of 14 that is too damped to count as a plasmon. The lowest zero that is sharp, or has little loss, is the plasmon at 13.38 eV.", "For light polarised across c, the ε₂ of the transitions between bands is already over 1 at 0.3 eV, the lowest energy that is looked at, so no onset is given. A clear window, in which it stays under 1 just above the plasmon, is looked for only where the plasmon lies under 5 eV.", "At 633 nm, depending on the polarisation, it reflects 50% across c and 59% along c, a contrast of 9 points.", "The absorption of a small sphere of it in water has no strong, clear peak between 0.5 and 5 eV, but rises to 45 μm² per μm³ by 5 eV. The sphere's plasmon needs ε₁ near −3.5 and a small ε₂.", "From 0.60 eV to 1.11 eV, ε₁ is negative for one polarisation and positive for another, and that is the widest of several such stretches. But to count as hyperbolic it has to be larger in size than ε₂ in both, and no such range is 0.05 eV wide. Within that stretch it comes nearest at 0.96 eV, where ε is −6.9 + 56i across c and 5.6 + 50i along c."]}, "run_times": {"this_property": ["r²SCAN single point with independent-particle optics (8 atoms, 576 k-points, 149 bands, k·p interpolation between the k-points, spin-polarised): 3.4 min on 4 vCPUs (AMD EPYC)."]}}